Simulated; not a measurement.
{"material": "amorphous SiO₂/largely crystalline HfO₂ with an oxide layer of Na", "family": "dipole layers between amorphous silica and largely crystalline hafnia", "design": {"dopant": "Na", "codopant": null, "share": 50}, "added_cations_1e14_per_cm2": {"Na": 7.26}, "method": "Learned potentials made this structure. NEP89 quenched the two films, and PET-MAD relaxed them, and then, with every mass set to 25 u, melted the middle of the stack at 5000 K, held it at 3200 K for 4.5 ps, cooled it to 1400 K in 9 ps and then to 100 K, and relaxed it. r²SCAN at 500 eV (PAW, Γ point, dipole correction) then relaxed it for up to 12 steps, towards 0.12 eV/Å. Atoms tagged 0 stayed where the potentials put them, and those tagged 2 moved as one body. The undoped stacks' and crystalline oxides' values were calculated beforehand in the DFT code, with the same PAW files. A threshold shift is the vacuum step of a blank, which is the same stack with a layer of HfO₂, less this stack's.", "check_against_measurements": "This method missed its check: for six elements, differences between mean shifts were 0.32 V off, where 0.25 was allowed and predicting no change gives 0.44. That supports a large change's direction, and not its size. The other quantities are unchecked. No measured shift was compared for Na.", "limits": "There is no silicon channel, gate metal or fixed charge, and the layer was put at the interface by hand. The potentials have no explicit long-range electrostatics. PET-MAD's energies favour large dipoles more than r²SCAN's do, so it probably exaggerates differences between layers. The slab's free faces can set its gap. The melt's height is fixed by an assumed volume for each oxide, which the added thickness mostly repeats.", "note": "This is one small glass. Its step scatters from glass to glass by 0.6 to 1.2 V, depending on the layer, so only the mean of many is a prediction. A state's shares are as the DFT code divides it among the atoms, and another division would give other shares.", "zero_of_the_shifts": "The blank only adds HfO₂ to HfO₂, which should shift nothing, yet its vacuum step lies 0.26 ± 0.05 V from that of the stack with no layer, for an unknown cause. So the zero of these shifts is unsure by about that much, and those from the blank were mostly more negative than the measured ones.", "threshold_shift_of_all_cells_V": {"mean": -1.595, "standard_error": 0.097, "cells": 127, "mean_from_the_stack_with_no_layer": -1.33}, "r2SCAN": {"vacuum_step_hafnia_less_silica_eV": -0.85, "slab_gap_eV": 4.064, "highest_filled_state_shares": {"O": 0.94, "Si": 0.01, "Hf": 0.04, "Na": 0.02}, "lowest_empty_state_shares": {"O": 0.39, "Si": 0.0, "Hf": 0.61, "Na": 0.0}, "threshold_shift_V": -0.67, "largest_force_left_eV_per_angstrom": 0.094, "dopants": {"Na": {"effective_coordination_number": 4.19, "oxygen_bond_angstrom": 2.335, "share_of_its_oxygens_on_Si": 0.56, "share_of_its_oxygens_on_Hf": 0.56}}, "Si_O_Si_bridges": 45, "oxygens_on_one_Si": 7, "O_O_bonds": 0}, "structure_from_the_learned_potentials": {"cell_angstrom": [10.5, 10.5, 28.0], "elements": "O Si O Si O O O Si O O Si Si O O Si Si O Si O Si O O O O O O Si O O Si Si O Si O O O O O O O O O Si O Si Si Si Si O O O O O O O O Si Si O O O O Si Si O O Si O O O O Si O O Hf O Hf O O O O O O O Hf Hf O Hf O O O O O O O O O O O Hf O Hf O O O Hf Hf O Hf O Hf O O O O Hf O O O O O Hf Hf Hf O Hf O Hf O O O O O Hf Hf O Hf Hf Hf O Hf O Hf O Na O Na Na O Na O Na O Na Na Na", "tags": "100110101110011100010110001110011100100000011001011110001000101100111110121121111111111222122111222222212111222122212121222111112221211222211122111111111111", "positions_angstrom": [[7.479, 1.957, 11.921], [8.084, 5.656, 6.597], [2.458, 1.23, 7.793], [0.087, 3.12, 10.638], [4.142, 6.084, 9.917], [4.621, 7.228, 5.502], [1.69, 2.86, 9.981], [8.967, 0.831, 7.181], [4.093, 7.544, 12.132], [6.058, 8.215, 10.515], [4.278, 3.831, 13.09], [7.81, 8.662, 6.798], [7.625, 8.585, 8.431], [8.486, 6.395, 10.728], [3.333, 6.36, 11.313], [6.716, 9.333, 9.586], [8.011, 5.58, 8.225], [2.859, 3.557, 5.764], [8.404, 7.239, 6.27], [0.484, 10.259, 12.462], [5.014, 1.647, 7.24], [9.469, 9.767, 10.751], [3.36, 2.576, 13.626], [6.356, 9.006, 6.166], [0.539, 3.223, 7.961], [4.599, 8.04, 7.965], [6.424, 2.817, 11.031], [9.754, 4.287, 9.92], [6.334, 6.273, 12.247], [5.016, 5.669, 5.916], [3.93, 6.607, 8.392], [7.323, 0.035, 10.509], [1.26, 7.356, 9.27], [3.328, 5.005, 12.279], [9.648, 1.973, 6.232], [4.716, 5.544, 7.494], [1.328, 2.758, 15.384], [10.43, 6.488, 8.949], [6.643, 5.344, 5.832], [5.637, 10.237, 8.755], [2.336, 6.854, 8.149], [2.965, 3.714, 7.375], [6.07, 1.26, 8.387], [7.05, 4.262, 10.698], [5.728, 7.803, 12.078], [10.417, 3.417, 6.443], [4.815, 8.59, 6.436], [9.843, 4.199, 13.48], [9.85, 0.458, 8.476], [1.171, 0.194, 10.954], [1.23, 0.038, 15.955], [0.224, 3.511, 12.22], [1.871, 6.904, 10.748], [3.967, 4.629, 5.169], [7.546, 1.38, 7.739], [0.984, 8.976, 9.041], [8.592, 0.778, 11.319], [3.644, 0.997, 6.651], [3.87, 9.921, 6.221], [9.304, 4.615, 6.212], [5.093, 3.041, 11.912], [1.226, 3.705, 5.46], [9.135, 5.676, 9.406], [7.554, 5.435, 11.674], [8.76, 9.914, 6.393], [3.258, 1.998, 5.404], [0.127, 10.18, 9.708], [9.482, 0.578, 12.771], [5.884, 2.247, 9.631], [8.422, 4.819, 12.88], [9.612, 1.834, 10.512], [2.073, 2.758, 8.328], [0.226, 9.933, 18.512], [3.184, 9.222, 21.009], [8.639, 3.826, 17.38], [8.46, 7.816, 19.182], [1.432, 8.108, 21.295], [1.429, 7.488, 19.05], [0.361, 8.771, 12.942], [2.645, 4.986, 17.45], [5.286, 0.378, 18.142], [8.085, 5.696, 17.772], [4.931, 2.674, 19.231], [8.721, 0.177, 15.529], [3.444, 1.356, 18.716], [3.362, 6.498, 18.572], [4.84, 8.033, 19.146], [10.183, 0.195, 22.398], [8.431, 4.293, 22.824], [4.93, 4.292, 22.831], [6.475, 8.75, 13.069], [8.434, 1.487, 22.773], [1.435, 9.547, 22.821], [6.948, 2.858, 16.971], [10.02, 2.25, 17.07], [3.161, 7.77, 16.966], [10.182, 9.223, 21.008], [8.431, 9.545, 22.823], [4.932, 6.736, 22.774], [3.184, 5.442, 22.4], [10.179, 1.446, 20.813], [3.184, 0.192, 22.4], [1.429, 6.737, 22.766], [8.463, 2.922, 19.157], [1.428, 1.488, 22.77], [9.939, 1.128, 18.776], [10.04, 6.673, 18.549], [0.156, 5.305, 14.24], [6.683, 0.193, 22.4], [3.185, 3.973, 21.009], [8.431, 2.857, 21.298], [2.941, 10.012, 18.227], [6.678, 3.974, 21.01], [3.184, 1.446, 20.818], [4.933, 9.544, 22.827], [1.447, 3.431, 17.255], [6.677, 6.696, 20.818], [4.201, 10.35, 15.531], [6.68, 9.224, 21.008], [1.497, 2.338, 19.027], [10.182, 6.695, 20.813], [8.431, 8.108, 21.297], [6.681, 5.442, 22.402], [1.41, 9.008, 17.288], [5.16, 5.616, 18.317], [10.134, 1.255, 14.962], [9.234, 3.052, 14.507], [4.632, 9.226, 17.162], [1.435, 4.295, 22.823], [3.184, 6.696, 20.816], [4.936, 1.487, 22.776], [6.376, 8.239, 17.012], [8.434, 6.734, 22.767], [2.751, 1.231, 15.058], [6.602, 6.957, 18.556], [10.183, 3.971, 21.008], [4.932, 8.106, 21.299], [1.434, 2.857, 21.296], [10.183, 5.443, 22.397], [10.392, 7.684, 16.876], [6.675, 1.698, 18.625], [10.474, 4.756, 17.93], [4.931, 2.856, 21.3], [6.681, 1.448, 20.816], [0.086, 7.416, 14.588], [1.355, 0.71, 13.513], [7.008, 3.141, 14.198], [8.72, 8.268, 12.242], [8.149, 0.37, 18.64], [2.237, 4.849, 14.484], [3.224, 2.207, 16.921], [2.878, 1.616, 11.57], [5.069, 4.385, 14.332], [4.884, 4.084, 16.664], [6.704, 10.024, 14.732], [8.518, 9.2, 17.189]]}, "structure_after_r2SCAN": {"cell_angstrom": [10.5, 10.5, 28.0], "elements": "O Si O Si O O O Si O O Si Si O O Si Si O Si O Si O O O O O O Si O O Si Si O Si O O O O O O O O O Si O Si Si Si Si O O O O O O O O Si Si O O O O Si Si O O Si O O O O Si O O Hf O Hf O O O O O O O Hf Hf O Hf O O O O O O O O O O O Hf O Hf O O O Hf Hf O Hf O Hf O O O O Hf O O O O O Hf Hf Hf O Hf O Hf O O O O O Hf Hf O Hf Hf Hf O Hf O Hf O Na O Na Na O Na O Na O Na Na Na", "tags": "100110101110011100010110001110011100100000011001011110001000101100111110121121111111111222122111222222212111222122212121222111112221211222211122111111111111", "positions_angstrom": [[7.431, 1.925, 11.918], [8.084, 5.656, 6.597], [2.458, 1.23, 7.793], [0.08, 3.134, 10.657], [4.142, 6.096, 9.909], [4.621, 7.228, 5.502], [1.687, 2.865, 9.979], [8.967, 0.831, 7.181], [4.087, 7.486, 12.148], [6.02, 8.196, 10.494], [4.09, 3.891, 13.024], [7.81, 8.662, 6.798], [7.625, 8.585, 8.431], [8.48, 6.484, 10.672], [3.286, 6.363, 11.273], [6.697, 9.313, 9.58], [8.011, 5.58, 8.225], [2.859, 3.557, 5.764], [8.404, 7.239, 6.27], [0.448, 10.229, 12.321], [5.014, 1.647, 7.24], [9.469, 9.788, 10.722], [3.402, 2.444, 13.315], [6.356, 9.006, 6.166], [0.539, 3.223, 7.961], [4.599, 8.04, 7.965], [6.457, 2.89, 11.04], [9.814, 4.343, 9.946], [6.353, 6.238, 12.221], [5.016, 5.669, 5.916], [3.93, 6.607, 8.392], [7.315, 0.006, 10.502], [1.25, 7.363, 9.25], [3.172, 4.988, 12.146], [9.648, 1.973, 6.232], [4.716, 5.544, 7.494], [1.236, 2.722, 15.024], [10.43, 6.488, 8.949], [6.643, 5.344, 5.832], [5.637, 10.237, 8.755], [2.336, 6.854, 8.149], [2.965, 3.714, 7.375], [6.07, 1.26, 8.387], [7.258, 4.252, 10.71], [5.716, 7.758, 12.061], [10.417, 3.417, 6.443], [4.815, 8.59, 6.436], [9.972, 4.314, 13.522], [9.85, 0.458, 8.476], [1.151, 0.215, 10.838], [1.091, 0.073, 15.668], [0.166, 3.47, 12.253], [1.856, 6.96, 10.727], [3.967, 4.629, 5.169], [7.546, 1.38, 7.739], [0.984, 8.976, 9.041], [8.566, 0.81, 11.268], [3.644, 0.997, 6.651], [3.87, 9.921, 6.221], [9.304, 4.615, 6.212], [5.273, 3.362, 12.003], [1.226, 3.705, 5.46], [9.136, 5.691, 9.403], [7.648, 5.493, 11.667], [8.76, 9.914, 6.393], [3.258, 1.998, 5.404], [0.117, 10.168, 9.661], [9.466, 0.593, 12.688], [5.886, 2.26, 9.658], [8.611, 5.098, 12.898], [9.553, 1.892, 10.467], [2.073, 2.758, 8.328], [0.182, 10.007, 18.209], [3.078, 9.294, 20.62], [8.579, 3.852, 16.882], [8.349, 7.845, 18.799], [1.325, 8.18, 20.905], [1.323, 7.539, 18.679], [0.311, 8.748, 12.816], [2.554, 5.076, 17.084], [5.2, 0.427, 17.761], [7.985, 5.711, 17.36], [4.834, 2.723, 18.837], [8.572, 0.316, 15.306], [3.343, 1.39, 18.354], [3.261, 6.564, 18.23], [4.738, 8.09, 18.76], [10.076, 0.267, 22.008], [8.324, 4.365, 22.434], [4.823, 4.364, 22.442], [6.453, 8.736, 13.028], [8.327, 1.559, 22.383], [1.328, 9.619, 22.432], [6.841, 2.907, 16.564], [9.992, 2.274, 16.759], [3.063, 7.788, 16.56], [10.075, 9.295, 20.619], [8.324, 9.617, 22.434], [4.825, 6.807, 22.385], [3.077, 5.514, 22.01], [10.072, 1.517, 20.424], [3.078, 0.264, 22.011], [1.322, 6.809, 22.377], [8.361, 2.974, 18.744], [1.321, 1.56, 22.381], [9.821, 1.173, 18.429], [9.922, 6.689, 18.177], [0.444, 5.312, 14.25], [6.576, 0.265, 22.01], [3.078, 4.045, 20.619], [8.324, 2.929, 20.908], [2.866, 10.039, 17.853], [6.572, 4.046, 20.621], [3.077, 1.518, 20.428], [4.826, 9.616, 22.438], [1.367, 3.509, 16.85], [6.57, 6.768, 20.428], [4.152, 10.365, 15.182], [6.573, 9.296, 20.618], [1.43, 2.443, 18.659], [10.075, 6.767, 20.424], [8.324, 8.18, 20.908], [6.574, 5.514, 22.012], [1.301, 9.044, 16.967], [5.043, 5.652, 18.04], [10.05, 1.303, 14.75], [9.131, 3.306, 14.573], [4.564, 9.252, 16.809], [1.328, 4.367, 22.434], [3.077, 6.768, 20.427], [4.829, 1.558, 22.387], [6.284, 8.235, 16.646], [8.327, 6.806, 22.378], [2.686, 1.24, 14.774], [6.519, 6.966, 18.175], [10.076, 4.043, 20.619], [4.825, 8.178, 20.909], [1.327, 2.929, 20.907], [10.076, 5.515, 22.007], [10.258, 7.752, 16.549], [6.595, 1.756, 18.237], [10.368, 4.801, 17.52], [4.824, 2.928, 20.911], [6.574, 1.52, 20.427], [-0.218, 7.353, 14.37], [1.36, 0.683, 13.28], [6.788, 3.449, 14.156], [8.622, 8.362, 12.189], [8.043, 0.4, 18.309], [2.739, 5.974, 14.796], [3.13, 2.261, 16.579], [2.893, 1.448, 11.4], [4.639, 4.539, 14.353], [4.726, 4.021, 16.57], [6.534, 10.374, 14.397], [8.37, 9.237, 16.837]]}, "run_times": ["melt and quench of 2 cells with the learned potential PET-MAD, 64 runs (156 atoms): 2,113 to 5,849 s each on 4 vCPUs (AMD EPYC, Intel Xeon).", "r²SCAN relaxation, 127 runs (156 atoms): 108 to 734 s each on 16 vCPUs (AMD EPYC, Intel Xeon).", "HSE06 single point, 4 runs (156 atoms): 373 to 751 s each on 16 vCPUs (AMD EPYC, Intel Xeon)."]}